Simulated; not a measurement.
{"formula": "YSc2Mg8", "space_group": "C2/m", "property": "optical response and colour of a metal", "method": {"name": "r²SCAN", "program": "dft", "known_error": "In our tests on 21 metals, its reflectance near 633 nm missed the measured one by 4 percentage points in the median, but by 19 to 28 in copper, TiN and AuAl₂, and in an earlier test by 38 in VN."}, "notes": ["The spectrum is that of independent particles, without local fields or spin–orbit coupling. The free electrons' damping isn't calculated, but taken as 0.1 eV. The transitions between bands are smeared by 0.1 eV, and their lifetimes, which would smooth peaks and dips, are left out.", "A reflectance is a flat surface's at normal incidence, and the colour is that of its mirror reflection in daylight. They and ε are means over polarisations. The film is free-standing and has that mean ε, and the sunlight is AM1.5G. The sphere is far smaller than the wavelength, and a value for a range is a mean over photon energy.", "The lowest plasmon is taken as the first energy at which ε₁ rises through zero with an ε₂ under 2, or under 5 if that zero is sharp. The strongest peak of energy loss can lie far higher. Over 8 eV ε₁ often grazes zero, so the plasmon can be many eV wide, and another zero could have counted. Its energy hasn't been tested against measurement."], "caution": "The crystal's structure or ground state is in some doubt; see the notes after the results.", "values": {"unscreened_plasma_energy_of_free_electrons_eV": 3.22, "least_unscreened_plasma_energy_over_polarisations_eV": 2.95, "polarisation_of_plasmon_and_onset": "in the direction in which the crystal conducts best", "lowest_plasmon_eV": 11.5, "interband_onset_eV": null, "reflectance_percent": {"450 nm": 62, "550 nm": 66, "633 nm": 66, "650 nm": 66}, "permittivity_at_633_nm": {"ε1": -10, "ε2": 18}, "interband_ε2": {"0.5 eV": 96, "0.75 eV": 62, "1 eV": 40, "1.25 eV": 33, "1.5 eV": 26, "2 eV": 18, "3 eV": 8.3, "5 eV": 3.6}, "plasmonic_quality_−ε1/ε2_at_633_nm": 0.57, "colour_CIELAB": {"L*": 85, "a*": -1, "b*": 3, "C*": 3}, "sunlight_absorbed_by_an_opaque_piece_percent": 32, "daylight_through_a_10_nm_film_percent": 26, "width_of_hyperbolic_range_eV": 0.0, "absorption_of_a_small_sphere_in_water_um2_per_um3": {"400 to 700 nm": 20, "700 to 1350 nm": 4.3}, "mean_interband_ε2_from_800_to_2500_nm": 48}, "structure": {"cell": {"a": 14.943, "b": 5.122, "c": 7.829, "beta": 119.15}, "sites": [["Y", "2a", 0, 0, 0], ["Sc", "4i", 0.2722, 0, 0.3758], ["Mg", "4i", 0.0928, 0, 0.4696], ["Mg", "4i", 0.1874, 0, 0.9086], ["Mg", "4i", 0.3596, 0, 0.8183], ["Mg", "4i", 0.4604, 0, 0.2733]], "relaxed_in": "r²SCAN", "starting_structure": "a calculated one from the Alexandria database"}, "ground_state": {"method": "r²SCAN", "program": "dft", "energy_above_hull_meV_per_atom": 49, "magnetic_order": "none", "kind_of_order_is_decided_in_this_method": false}, "notes_on_the_results": {"notes": ["The free electrons' plasma energy is 3.22 eV (3.6 at 5° from a, 3.1 nearly perpendicular to the ab plane and 3.0 along b). The plasmon is given for light polarised in the direction in which the crystal conducts best. With the transitions between bands, the lowest plasmon lies at 11.50 eV, where that polarisation's ε₁ rises through zero and ε₂, with the free electrons' part, is 0.16.", "For light polarised in the direction in which the crystal conducts best, the ε₂ of the transitions between bands is already over 1 at 0.3 eV, the lowest energy that is looked at, so no onset is given. A clear window, in which it stays under 1 just above the plasmon, is looked for only where the plasmon lies under 5 eV.", "At 633 nm, by axis, ε is −16 + 14i at 12° from a, −7.8 + 20i along b and −7.4 + 20i at 42° from c. Depending on the polarisation, the reflectance runs from 62 to 74%, a contrast of 12 points.", "The absorption of a small sphere of it in water has no strong, clear peak between 0.5 and 5 eV, but rises to 134 μm² per μm³ by 5 eV. The sphere's plasmon needs ε₁ near −3.5 and a small ε₂.", "The remaining notes are on the crystal's structure and ground state.", "The magnetic order is undecided, since the lowest states are too close to rank with confidence."]}, "run_times": {"this_property": ["r²SCAN single point with independent-particle optics (11 atoms, 240 k-points, 60-point k-mesh for the optics, 147 bands, k·p interpolation between the k-points): 41 s on 16 vCPUs (AMD EPYC)."]}}